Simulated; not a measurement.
{"formula": "CaSnSiO5", "space_group": "C2/c", "property": "Mössbauer parameters", "of": {"nucleus": "119Sn"}, "method": {"name": "r²SCAN", "program": "dft", "known_error": "In our tests its isomer shifts missed 27 measured ones by 0.12 mm/s on average, and its splittings were typically a quarter off, and too large for tin(II)."}, "notes": ["The parameters are for atoms at rest. The splitting has the sign of eQVzz, for the excited nucleus's tabulated quadrupole moment Q of −132 mb (Stone, IAEA, INDC(NDS)-0833, 2021).", "The isomer shift is against CaSnO₃ or SnO₂, from the density at the nucleus by a straight line that is fitted to measured shifts. How well it ranks similar crystals hasn't been tested.", "Spin–orbit coupling is left out, which can move the gradients at and beside Sn. In our tests it moved some heavy elements' by next to nothing, and Bi's in Bi₂Se₃ by over half.", "The remaining notes are on the crystal's structure and ground state.", "The gap in r²SCAN is typically 20 to 30% too narrow, by our tests."], "structure": {"cell": {"a": 6.696, "b": 8.902, "c": 7.172, "beta": 113.48}, "sites": [["Ca", "4e", 0, 0.3369, 0.25], ["Sn", "4a", 0, 0, 0], ["Si", "4e", 0, 0.6812, 0.25], ["O", "4e", 0, 0.0876, 0.25], ["O", "8f", 0.1092, 0.2131, 0.628], ["O", "8f", 0.1752, 0.4333, 0.9124]], "relaxed_in": "r²SCAN", "starting_structure": "a measured one from the Crystallography Open Database"}, "values": {"sites": {"Sn": {"isomer_shift_mm_per_s": 0.0, "quadrupole_splitting_mm_per_s": 1.52, "Vzz_1e21_V_per_m2": -18.3, "asymmetry": 0.12, "Vzz_axis": "towards a neighbouring O"}}}, "measured": ["The measured quadrupole splitting of its Sn atoms is 1.32 mm/s, by Mössbauer spectroscopy (quoted by Abrahams, thesis, 1986)."], "ground_state": {"method": "r²SCAN", "program": "dft", "energy_above_hull_meV_per_atom": 0, "magnetic_order": "none"}, "notes_on_the_results": {"notes": ["By Löwdin's projections, Sn's valence shell holds 0.77 s and 1.44 p electrons, of which the p orbital along the axis of Vzz holds 0.49 electrons, and the two across it 0.48 each on average. These counts move charge from anions to cations, so they compare only between sites with like neighbours, and to about 0.03 electron. So small an imbalance says little about the gradient. In a few test crystals an s electron was worth about +3.6 mm/s of shift, and a p electron −0.4."]}, "run_times": {"this_property": ["r²SCAN single point with electric field gradients (16 atoms, 245 k-points): 10 s on 16 vCPUs (Intel Xeon).", "r²SCAN single point (16 atoms, 245 k-points): 9 s on 16 vCPUs (AMD EPYC).", "Together these used 5.1 vCPU-minutes."]}}